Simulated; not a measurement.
{"film": "amorphous InGaZnO₄ (cooled at 3 K/ps)", "defect": "one added H", "method": "Plane-wave PAW DFT in VASP 6.6.1, with the potentials In_d, Ga_d_GW, Zn, O and H, at 450 eV, in a periodic amorphous cell of about 72 metal atoms, made self-consistent at the one k-point (¼, ¼, ¼). Each run begins with a rough one in PBEsol, which in a charged cell gives a BRMIX warning, as it starts from neutral atoms. Every run is a single point at a structure that r²SCAN relaxed in our DFT code, in a cell that a learned potential had quenched. A defect's structure is a minimum from a search about one site. It needn't be the lowest there, nor its charge the stable one. The cell has one defect for about 100 O, and a uniform background cancels any charge. Its O are matched to the perfect film's by the least movement, which also names any vacant site, and a distance from the defect is from the nearest of that site and its H. r²SCAN and LAK are meta-GGAs, and HSE06 is a screened hybrid. A quadrupole coupling, as NMR sees it, is C_Q = eQV_zz/h, where V_zz is the largest principal value in size of the electric field gradient at the nucleus, with the atoms at rest and no spin. η is that tensor's asymmetry, from 0 to 1, and near 1 the sign of C_Q means little. Q is 2.85783 for ²H, −25.58 for ¹⁷O, 772 for ¹¹⁵In, 107 for ⁷¹Ga and 122 for ⁶⁷Zn, in mb (Pyykkö, Mol. Phys. 116, 1328, 2018), the last good to 8%. The cores are frozen, so their polarisation is left out. The atoms described are any H, any hydroxyl's O, the nearest metal to any H on metal and, where electrons are trapped, the nearby metal or pair of metals whose spheres gain most s electrons in r²SCAN. Beside an H, those must also match the metals that hold the electrons in our DFT code. If that leaves no O or no metal, the most changed one is added, which is that within 4 Å whose 1s level the defect moves most, up or down. In, Ga and Zn count as bonded to O within 2.65, 2.35 and 2.5 Å, and to H within 2.45, 2.2 and 2.25, and H to O within 1.3.", "film's_making": "The film is modelled by 8 cubic, periodic and stoichiometric cells of 168 atoms, with no surface and no hydrogen of their own. A learned potential cooled each from a melt, at 3 K/ps from 1,900 to 700 K, at no pressure. r²SCAN relaxed the cells to zero pressure, though a cube keeps a shear stress of about 1 GPa, and aged them: it put a vacancy (neutral, and +2) or a proton at each O, or a hydride beside each metal atom, relaxed, undid that and relaxed again, and kept any form that was over 0.04 eV lower with no O–O or metal–metal bond. A wider search can still find lower ones. A sputtered or ALD film isn't made so, and its structure may differ.", "known_errors": "Against PySCF's r²SCAN with all electrons in 11 small molecules, the gradients at In, Ga and Zn were on average 10 to 12% too small with the usual potentials, and 2 to 4% with semicore ones, which free the next s and p shells. With either they were about 4% too small at O, and 3% too large at H. In four cells of amorphous InGaZnO₄, semicore potentials raised In's by 10%, Ga's by 9% and Zn's by 4%. No value here is corrected for that. In five defects' cells with the usual potentials, a cutoff of 600 eV or four k-points moved an element's in r²SCAN by under 1% on average. No larger cell was tried, and no second code has repeated a film.", "lab_check": "Against seven measured couplings of Zn, Ga and O in crystalline oxides and hydroxides, r²SCAN's median miss was 20%, which misses our bar of 15%, LAK's 20% and HSE06's 18%. r²SCAN's were 20 to 26% too small at three Ga, 43% at the one Zn, and up to 17% too large at three O. With semicore potentials, which we tried afterwards, its median miss was 18%. We found none at In or H, or in a film.", "series": "Quadrupole couplings: added H atoms in amorphous InGaZnO₄ (cooled at 3 K/ps)", "cell": {"name": "cell 8, site 93", "atoms_with_no_defect": "In24 Ga24 Zn24 O96", "side_Å": 12.8, "film's_density_g/cm³": 5.88}, "charge": "−1", "hydrogen_is": "H on metal", "atoms_within_4_Å_of_the_defect_or_described_below,_by_their_numbers_in_this_cell,_xyz_in_Å": "H 168: 0.00 0.00 0.00; Zn 62: -1.06 -0.21 -1.42; In 15: -0.06 1.79 0.48; O 123: -0.17 1.58 -1.88; Zn 63: 0.71 -1.05 2.16; O 87: -0.15 0.80 2.40; O 97: -1.87 -1.75 -0.39; O 160: 1.93 -1.68 0.74; O 93: 1.87 2.48 -0.19; O 104: -3.01 0.78 -0.97; In 5: 1.92 1.57 -2.30; O 102: -0.93 -1.28 -3.10; Zn 58: 1.50 -3.13 -0.54; O 83: 2.31 -0.58 -2.58; O 115: -1.74 3.07 0.33; O 163: -0.78 -2.52 2.37; O 158: -2.89 -0.13 2.32; In 13: -3.61 -0.78 0.47; Ga 25: -1.68 -3.23 0.78; Zn 65: -0.99 -3.09 -2.02; Ga 41: 3.20 1.93 0.99; Ga 38: 3.66 -1.10 0.63; O 74: -0.28 -3.96 -0.25; Ga 44: -1.74 0.94 3.46", "about_this_form": ["This form came from a search for H on metal, which usually isn't the lowest at this charge: in r²SCAN a hydroxyl beside a metal–metal bond is often lower.", "The film doesn't go back once this defect is undone, so its changes include a lasting rearrangement."], "nuclei": [{"nucleus": "²H of atom 168", "is": "an H on metal", "neighbours_(and_how_many_O_each_metal_has)": "Zn at 1.79 Å (4 O), In at 1.86 Å (5 O); nearest O at 2.46 and 2.53 Å", "C_Q_MHz": {"r²SCAN": 0.036, "LAK": 0.038, "HSE06": 0.037}, "η": {"r²SCAN": 0.95, "LAK": 0.94, "HSE06": 0.95}}, {"nucleus": "¹⁷O of atom 115", "is": "the most changed O within 4 Å", "neighbours_(and_how_many_O_each_metal_has)": "Ga at 1.86 Å (4 O), Zn at 2.00 Å (5 O), Zn at 2.09 Å (4 O), In at 2.11 Å (5 O)", "from_the_defect_Å": 3.54, "in_the_perfect_film": "Ga at 1.83 Å (4 O), Zn at 1.96 Å (5 O), In at 2.07 Å (5 O)", "moved_from_there_Å": 0.06, "in_the_perfect_film_in_r²SCAN": {"C_Q_MHz": 2.99, "η": 0.94}, "C_Q_MHz": {"r²SCAN": -2.3, "LAK": -2.15, "HSE06": -2.48}, "η": {"r²SCAN": 0.65, "LAK": 0.69, "HSE06": 0.6}}, {"nucleus": "⁶⁷Zn of atom 62", "is": "the nearest metal to an H on metal", "neighbours": "O at 2.00, 2.03, 2.05 and 2.23 Å; H at 1.79 Å; nearest metal In at 2.93 Å", "from_the_defect_Å": 1.79, "in_the_perfect_film": "O at 1.88, 1.95, 1.98 and 2.23 Å; nearest metal Zn at 2.97 Å", "moved_from_there_Å": 0.19, "in_the_perfect_film_in_r²SCAN": {"C_Q_MHz": 30.9, "η": 0.67}, "C_Q_MHz": {"r²SCAN": 26.7, "LAK": 27.3, "HSE06": 27.2}, "η": {"r²SCAN": 0.31, "LAK": 0.31, "HSE06": 0.32}}], "other_atoms_within_4_Å": {"columns": "the atom (and its neighbours), its distance from the defect in Å, C_Q in MHz in the perfect film in r²SCAN, the same here in r²SCAN, LAK and HSE06, and η here in r²SCAN", "rows": ["In 15 (5 O and 1 H, was 5 O) 1.86 151 -139 -141 -148 0.90", "O 123 (In2Zn2, was In2Zn) 2.46 5.16 -2.05 -1.94 -2.20 0.71", "Zn 63 (4 O) 2.51 -15.7 -15.8 -16.1 -16.5 0.74", "O 87 (In2GaZn) 2.53 3.89 2.54 2.41 2.58 0.45", "O 97 (InGaZn2, was InGaZn) 2.59 4.06 4.18 3.95 4.37 0.71", "O 160 (GaZn2) 2.67 5.70 6.06 5.64 6.23 0.21", "O 93 (In2GaZn) 3.11 -1.67 -1.10 -1.06 -1.16 0.81", "O 104 (InGaZn2) 3.26 -2.64 -2.59 -2.47 -2.69 0.69", "In 5 (6 O) 3.38 -244 219 217 230 0.45", "O 102 (In2Zn2) 3.48 1.69 1.75 1.55 1.97 0.64", "Zn 58 (4 O) 3.51 -12.4 -11.9 -12.1 -12.6 0.46", "O 83 (In2Ga) 3.51 5.71 5.64 5.37 5.80 0.17", "O 163 (InGa2Zn) 3.54 -1.73 -1.49 -1.55 -1.50 0.65", "O 158 (InGa2) 3.71 3.81 4.10 3.78 4.34 0.47", "In 13 (6 O) 3.72 -156 -166 -165 -175 0.57", "Ga 25 (5 O) 3.72 25.5 24.8 25.1 25.8 0.27", "Zn 65 (5 O, was 4 O) 3.83 34.3 25.9 26.5 26.1 0.60", "Ga 41 (4 O) 3.87 16.2 -17.2 -17.2 -18.1 0.92", "Ga 38 (4 O) 3.87 -15.5 -16.6 -16.6 -17.4 0.91", "O 74 (GaZn3) 3.97 1.92 2.13 2.00 2.26 0.42", "Ga 44 (5 O) 3.98 10.2 13.1 13.2 13.3 0.55"]}, "run_times": ["r²SCAN ground state, with core levels and field gradients, in VASP, 2 runs (168 to 169 atoms): 654 to 799 s each on 16 vCPUs (AMD EPYC, Intel Xeon).", "LAK ground state, with core levels and field gradients, in VASP (169 atoms): 1,087 s on 16 vCPUs (AMD EPYC).", "HSE06 ground state, with core levels and field gradients, in VASP (169 atoms): 2,791 s on 16 vCPUs (Intel Xeon)."]}